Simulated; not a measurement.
{"formula": "TaVRhIr", "space_group": "I-4m2", "property": "magnetic ground state among collinear orders", "method": {"name": "r²SCAN", "program": "dft", "known_error": "On metals of V to Ni other than oxides and halides in our tests, it told rightly whether a magnet has a net moment or is an antiferromagnet in 82 of 96, made strong magnets' net moments 14% too large on average, and gave moments to 13 of 22 that have no magnetic order. Its competing phases and elements may have used any of our builds. Put on one zero, their energies agreed within 0.13 meV per atom in nine of ten, but about one magnetic run in fifty ended in another state."}, "notes": ["The moments are spins alone, and a site's is that within a sphere whose radius is about 0.4 of its atom's shortest bond.", "The values with spin–orbit coupling rest on a further run, with no atom moved and the spins started along c. All the others leave it out.", "Plain r²SCAN's moments in the antiferromagnetic metals that we tested were about right where the measured ones are large, but 1 to 2 μB too high where those are about 2 μB or less. Plain r²SCAN also gives moments, small or large, to many metals that have no magnetic order."], "caution": "Some of these results are doubtful; see the notes after them.", "values": {"magnetic_order": "antiferromagnetic", "kind_of_order_is_decided_in_this_method": true, "net_moment_μB_per_formula_unit": 0.0, "site_moments_μB": {"V": [1.47, -1.47]}, "with_spin_orbit": {"sizes_of_spin_moments_μB": {"V": 1.46}}, "without_it_on_the_same_k_points": {"sizes_of_spin_moments_μB": {"V": 1.47}}, "list_of_orders": [{"order": "the ground state's order (spins opposed in half of the V–V pairs at 4.00 Å, half at 4.66 Å and all at 7.42 Å)", "energy_meV_per_magnetic_atom": -95}, {"order": "spins opposed in all of the V–V pairs at 4.00 Å, half at 4.66 Å and all at 7.42 Å", "energy_meV_per_magnetic_atom": -17.6}, {"order": "spins opposed in all of the V–V pairs at 4.00 Å, half at 4.66 Å and none at 7.42 Å", "energy_meV_per_magnetic_atom": -9.5}, {"order": "spins opposed in none of the V–V pairs at 4.00 Å, all at 4.66 Å and none at 7.42 Å", "energy_meV_per_magnetic_atom": -5.6}, {"order": "parallel spins", "energy_meV_per_magnetic_atom": 0}]}, "structure": {"cell": {"a": 4, "c": 7.423}, "sites": [["Ta", "2a", 0, 0, 0], ["V", "2b", 0, 0, 0.5], ["Rh", "2c", 0, 0.5, 0.25], ["Ir", "2d", 0, 0.5, 0.75]], "relaxed_in": "r²SCAN", "starting_structure": "a calculated one from the Alexandria database"}, "ground_state": {"method": "r²SCAN", "program": "dft", "energy_above_hull_meV_per_atom": 44}, "notes_on_the_results": {"notes": ["By their coarse meshes of k-points, the list's energies can be several meV off.", "Spins are opposed in half of the V–V pairs at 4.00 Å and in half at 4.67 Å. The spins form alternating (101) layers, 3.5 Å apart.", "This is the lowest state found from six collinear starts. The list's distances and energies, per V, are from rougher runs with fewer k-points, on the structure relaxed from parallel spins. With the two compared states relaxed and with the full k-points, this state lies 99 meV per V below parallel spins. The list leaves out the state without moments, which lies at +63.", "In its magnetic order, a distortion strains the crystal by up to 0.4%, which is averaged out in the structure that is given."]}}